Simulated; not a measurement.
{"formula": "CaAl2Sb2O7", "space_group": "R32", "property": "infrared spectrum", "method": {"name": "r²SCAN, from the harmonic vibrations at Γ and the Born charges", "program": "dft", "known_error": "In our tests of r²SCAN on 200 measured infrared and Raman lines of 41 crystals, half of the frequencies were within 1.6% and nine in ten within 7%, soft ones worst, but no intensity was compared with a measurement."}, "notes": ["By symmetry, the optical modes are 5A1, seen in Raman spectra alone; 6A2, seen in infrared spectra alone; and 11E, seen in both Raman and infrared spectra.", "Only a few kinds of bond are examined in naming a mode's motion, so it may also stretch others.", "The lines are at their harmonic, transverse frequencies. Stability away from Γ wasn't calculated. Intensities are areas, averaged over directions and for a mole of the formula as it's written. A relative one has the largest as 100, and is null where symmetry forbids the line. Brackets give the direction of the field that is absorbed. Only the main shares of the kinetic energy are given.", "The values leave out spin–orbit coupling.", "The remaining notes are on the crystal's structure and ground state.", "The gap in r²SCAN is typically 20 to 30% too narrow, by our tests."], "structure": {"cell": {"a": 5.271, "c": 22.7}, "sites": [["Ca", "3a", 0, 0, 0], ["Al", "6c", 0, 0, 0.4239], ["Sb", "6c", 0, 0, 0.2221], ["O", "3b", 0, 0, 0.5], ["O", "18f", -0.0004, 0.6311, 0.0654]], "relaxed_in": "r²SCAN", "starting_structure": "a calculated one, made by putting other elements into a structure from the Materials Project or the Crystallography Open Database and relaxing it with the learned potential PET-OMat"}, "values": {"infrared_active_lines": 17, "strongest_line_cm-1": 713, "its_intensity_km_per_mol": 2729, "total_intensity_km_per_mol": 7656, "highest_polar_longitudinal_frequency_cm-1": 992, "lines": [{"frequency_cm-1": 55, "symmetry": "E (⊥ c)", "relative_intensity": 0, "raman_active": true, "kinetic_energy": "Sb 59%, O 31%"}, {"frequency_cm-1": 115, "symmetry": "E (⊥ c)", "relative_intensity": 3, "raman_active": true, "kinetic_energy": "O 72%, Sb 23%", "motion": "bends Al₂O₇ groups"}, {"frequency_cm-1": 131, "symmetry": "A1", "relative_intensity": null, "raman_active": true, "kinetic_energy": "Sb 89%"}, {"frequency_cm-1": 178, "symmetry": "E (⊥ c)", "relative_intensity": 15, "raman_active": true, "kinetic_energy": "Ca 88%"}, {"frequency_cm-1": 208, "symmetry": "A2 (∥ c)", "relative_intensity": 3, "raman_active": false, "kinetic_energy": "Al 37%, O 34%, Sb 24%"}, {"frequency_cm-1": 222, "symmetry": "A2 (∥ c)", "relative_intensity": 10, "raman_active": false, "kinetic_energy": "Ca 77%"}, {"frequency_cm-1": 235, "symmetry": "E (⊥ c)", "relative_intensity": 5, "raman_active": true, "kinetic_energy": "O 76%, Sb 16%", "motion": "bends Al₂O₇ groups"}, {"frequency_cm-1": 253, "symmetry": "E (⊥ c)", "relative_intensity": 2, "raman_active": true, "kinetic_energy": "O 85%", "motion": "bends Al₂O₇ groups"}, {"frequency_cm-1": 271, "symmetry": "A2 (∥ c)", "relative_intensity": 0, "raman_active": false, "kinetic_energy": "O 76%"}, {"frequency_cm-1": 285, "symmetry": "A1", "relative_intensity": null, "raman_active": true, "kinetic_energy": "O 97%", "motion": "bends Al₂O₇ groups"}, {"frequency_cm-1": 361, "symmetry": "E (⊥ c)", "relative_intensity": 11, "raman_active": true, "kinetic_energy": "O 52%, Al 38%", "motion": "bends Al₂O₇ groups"}, {"frequency_cm-1": 387, "symmetry": "E (⊥ c)", "relative_intensity": 13, "raman_active": true, "kinetic_energy": "O 63%, Al 32%", "motion": "bends Al₂O₇ groups"}, {"frequency_cm-1": 438, "symmetry": "A1", "relative_intensity": null, "raman_active": true, "kinetic_energy": "Al 57%, O 41%", "motion": "stretches Al–O symmetrically"}, {"frequency_cm-1": 552, "symmetry": "E (⊥ c)", "relative_intensity": 24, "raman_active": true, "kinetic_energy": "O 80%", "motion": "bends Al₂O₇ groups"}, {"frequency_cm-1": 558, "symmetry": "A2 (∥ c)", "relative_intensity": 39, "raman_active": false, "kinetic_energy": "O 80%"}, {"frequency_cm-1": 571, "symmetry": "E (⊥ c)", "relative_intensity": 34, "raman_active": true, "kinetic_energy": "O 84%", "motion": "bends Al₂O₇ groups"}, {"frequency_cm-1": 682, "symmetry": "A1", "relative_intensity": null, "raman_active": true, "kinetic_energy": "O 64%, Al 29%", "motion": "bends Al₂O₇ groups"}, {"frequency_cm-1": 711, "symmetry": "E (⊥ c)", "relative_intensity": 3, "raman_active": true, "kinetic_energy": "O 61%, Al 39%", "motion": "stretches Al–O antisymmetrically"}, {"frequency_cm-1": 713, "symmetry": "E (⊥ c)", "relative_intensity": 100, "raman_active": true, "kinetic_energy": "O 63%, Al 37%", "motion": "stretches Al–O antisymmetrically"}, {"frequency_cm-1": 725, "symmetry": "A2 (∥ c)", "relative_intensity": 0, "raman_active": false, "kinetic_energy": "O 95%", "motion": "stretches Al–O symmetrically"}, {"frequency_cm-1": 734, "symmetry": "A1", "relative_intensity": null, "raman_active": true, "kinetic_energy": "O 86%", "motion": "stretches Al–O symmetrically"}, {"frequency_cm-1": 965, "symmetry": "A2 (∥ c)", "relative_intensity": 18, "raman_active": false, "kinetic_energy": "O 81%, Al 19%", "motion": "stretches Al–O antisymmetrically"}]}, "ground_state": {"method": "r²SCAN", "program": "dft", "energy_above_hull_meV_per_atom": 54, "magnetic_order": "none"}, "notes_on_the_results": {"notes": ["The Born charges, as means over directions and each element's atoms, are 2.65 for Ca, 2.59 for Al, 2.75 for Sb and −1.90 for O. A line's dipole needn't follow from the mean Born charges, since their principal values run from −2.86 to −1.09 for O."]}, "run_times": {"this_property": ["r²SCAN DFPT Γ-point phonons, permittivity and Born charges with their ground state (12 atoms, 49 k-points, further k-points of its own for the field's response): 37 s on 16 vCPUs (Intel Xeon)."]}}